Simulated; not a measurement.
{"formula": "AgGaAl4S8", "space_group": "P-42m", "property": "second-order optical susceptibility", "method": {"name": "r²SCAN perturbation theory to third order, for the electrons at low frequency with the ions held", "program": "The DFT code, with our own scripts for the figures over directions", "known_error": "In our tests on 17 crystals with gaps over 1.5 eV in r²SCAN, a main entry was typically 15% from the one measured with infrared light and at worst 3 times it, in NaNO₂, and small entries were far rougher."}, "notes": ["The response has local fields but no excitons, and keeps r²SCAN's own gap, which is about 2.3 eV on its k-mesh, though a mesh can miss the band edges.", "d is half of χ⁽²⁾, in Voigt's notation with x, y and z along a, b and c. Symmetry, and Kleinman's at low frequency, gives the entries that aren't listed, and all change sign in the inverted crystal.", "A powder's d is Kurtz and Perry's root mean square over orientations, which ignores phase matching. The largest d is a size, without its sign.", "The remaining notes are on the crystal's structure and ground state.", "r²SCAN puts Cu's and Ag's filled d levels too high, so such a compound's gap is typically 0.6 to 1.1 eV too narrow, and can close."], "values": {"powder_d_pm_per_V": 5.12, "largest_d_with_pump_and_harmonic_polarised_alike_pm_per_V": 7.0, "light_polarised_for_that_d": "at θ = 55° from z and φ = 45° from x", "d_pm_per_V": {"d14": -6.06}, "refractive_indices_for_light_polarised": {"across c": 2.194, "along c": 2.23}, "miller_ratio_pm_per_V": 0.089}, "structure": {"cell": {"a": 5.198, "c": 11.248}, "sites": [["Ag", "1a", 0, 0, 0], ["Ga", "1b", 0.5, 0.5, 0.5], ["Al", "4m", 0, 0.5, 0.2605], ["S", "4n", 0.2408, 0.2408, 0.387], ["S", "4n", 0.2596, 0.2596, 0.8502]], "relaxed_in": "r²SCAN", "starting_structure": "a calculated one, made by putting other elements into a structure from the Materials Project or the Crystallography Open Database and relaxing it with the learned potential PET-OMat"}, "ground_state": {"method": "r²SCAN", "program": "dft", "energy_above_hull_meV_per_atom": 16, "magnetic_order": "none"}, "notes_on_the_results": {"notes": ["Miller's ratio is the powder's d over the cube of the mean linear susceptibility. The run bounds its own numerical error at 0.16 pm/V in an entry of d."]}, "run_times": {"this_property": ["r²SCAN DFPT Raman tensors and χ⁽²⁾ with their ground state (14 atoms, 50 k-points, 144-point k-mesh for the field's response in a reduced basis): 6.1 min on 16 vCPUs (Intel Xeon)."]}}